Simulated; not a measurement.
{"formula": "Sr3SnGe3", "space_group": "Cmcm", "property": "plasma frequency and Fermi velocity", "method": {"name": "r²SCAN", "program": "The DFT code and BoltzTraP2 26.3.1", "known_error": "In our tests on 28 metals, its plasma frequencies missed the measured ones by 13% in the median and were mostly too high, most of all in the magnets Fe and FeSn, at 1.7 and 2.6 times the measured."}, "notes": ["BoltzTraP2 interpolated the bands from 700 irreducible k-points. The sums over the Fermi surface are at 300 K, without spin–orbit coupling. The plasma frequency is Drude's, unscreened. All electrons are taken to have one mean free path λ, which isn't calculated. Correlations that make electrons heavier are left out."], "structure": {"cell": {"a": 4.687, "b": 11.395, "c": 14.68}, "sites": [["Sr", "4c", 0, 0.0033, 0.25], ["Sr", "8f", 0, 0.2938, 0.099], ["Sn", "4a", 0, 0, 0], ["Ge", "4c", 0, 0.7141, 0.25], ["Ge", "8f", 0, 0.415, 0.6072]], "relaxed_in": "r²SCAN", "starting_structure": "a calculated one from the Alexandria database"}, "values": {"plasma_frequency_eV": 2.08, "rms_fermi_velocity_1e5_m_per_s": 3.63, "resistivity_times_mean_free_path_1e-16_ohm_m2": 46.6, "lowest_plasma_frequency_eV": 1.64, "highest_plasma_frequency_eV": 2.4, "resistivity_times_mean_free_path_along_best_axis_1e-16_ohm_m2": 36.3, "resistivity_times_mean_free_path_along_worst_axis_1e-16_ohm_m2": 66.7}, "ground_state": {"method": "r²SCAN", "program": "dft", "energy_above_hull_meV_per_atom": 45, "magnetic_order": "none"}, "notes_on_the_results": {"notes": ["The plasma frequency is 2.40 eV along a, 2.14 along c and 1.64 along b, with a root mean square of 2.08. On their own k-mesh, these sums have 0.35 states per eV and atom at the Fermi level.", "The resistivity times λ is 36.3 × 10⁻¹⁶ Ω m² along a, 45.9 along c and 66.7 along b, with a harmonic mean of 46.6."]}, "run_times": {"this_property": ["r²SCAN single point with band energies, 7 runs (14 atoms, 180 k-points): from 12 s (bands at 50 k-points) to 54 s (bands at 320 k-points) on 16 vCPUs, summing to 4.2 min.", "BoltzTraP2, band interpolation and Boltzmann transport, 4 runs (14 atoms): from 3 s (7 bands, 50 irreducible k-points) to 7 s (6 bands, 700 irreducible k-points) on 4 vCPUs (AMD EPYC), summing to 17 s.", "Together these used 69 vCPU-minutes."]}}